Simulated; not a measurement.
{"formula": "BeAl2SiN4", "space_group": "I-42m", "property": "quasiparticle band gap", "method": {"name": "G₀W₀ from r²SCAN, without phonons or spin–orbit coupling", "program": "dft", "known_error": "In our tests on 44 semiconductors without heavy atoms, none an oxide, G₀W₀ from r²SCAN missed the measured band gap by 0.15 eV on average, and was more often too wide."}, "notes": ["Those differ slightly, which adds to the error of any difference between the runs, and can by itself fail a check.", "Excitons absorb light below this gap: by some tens of meV in a covalent semiconductor, by up to several tenths of an eV in an oxide, and by 1 to 4 eV where molecular ions or separate groups, such as NO₂⁻ or VO₄³⁻, hold them.", "The DFT code gives the quasiparticle levels, and our own scripts extrapolate them in plane waves and k-points and interpolate them onto a denser mesh of k-points.", "Coordinates of k are in the reciprocal axes of the conventional cell."], "caution": "Some of these results are doubtful; see the notes after them.", "values": {"band_gap_eV": 5.51, "gap_type": "direct, or nearly so", "valence_top_at": "Γ", "conduction_bottom_at": "Γ", "least_direct_gap_eV": 5.51, "numerical_error_eV": 0.07, "quasiparticle_weight_at_valence_top": 0.8, "quasiparticle_weight_at_conduction_bottom": 0.85, "gap_between_the_same_states_in_r²SCAN_eV": 4.04, "gap_between_the_same_states_with_bare_exchange_eV": 11.9}, "structure": {"cell": {"a": 4.22, "c": 8.446}, "sites": [["Be", "2a", 0, 0, 0], ["Al", "4d", 0, 0.5, 0.25], ["Si", "2b", 0, 0, 0.5], ["N", "8i", 0.2435, 0.2435, 0.3831]], "relaxed_in": "r²SCAN", "starting_structure": "a calculated one from the Alexandria database"}, "ground_state": {"method": "r²SCAN", "program": "dft", "energy_above_hull_meV_per_atom": 50, "band_gap_eV": 4.04, "magnetic_order": "none"}, "notes_on_the_results": {"notes": ["Other k-points, in another valley or along a flat band, lie so near an edge in energy that whether the gap is direct is too close to tell. Taken at face value, the valence band is 0.01 eV lower at a point near k = (0.2, 0.2, 0) than at Γ.", "On 128 k-points, with the screening and the empty bands cut off at 100 eV, G₀W₀'s gap is an unconverged 4.95 eV. Extrapolating the mesh, from 32 and 128 points, changes that by 0.00 eV. Extrapolating the basis, by runs with harder PAW files and cutoffs of up to 400 eV on a coarser mesh, and by a remainder that is fitted to higher cutoffs in small cells, changes it by +0.55 eV. The numerical error is about ±0.07 eV, mostly from the basis."]}, "run_times": {"this_property": ["G₀W₀@r²SCAN quasiparticle energies with their ground state, 3 runs (8 atoms, 187 bands, 100 eV screening cutoff): from 8 s (16 k-points) to 30 s (128 k-points) on 4 vCPUs (Intel Xeon), summing to 49 s.", "G₀W₀@r²SCAN quasiparticle energies with their ground state, 2 runs (8 atoms, 16 k-points): 86 s (387 bands, 165 eV screening cutoff) and 6.3 min (741 bands, 260 eV screening cutoff) on 4 vCPUs (Intel Xeon).", "G₀W₀@r²SCAN quasiparticle energies with their ground state (8 atoms, 16 k-points, 1,391 bands, 400 eV screening cutoff): 13 min on 16 vCPUs (Intel Xeon).", "r²SCAN single point with band energies (8 atoms, 128 k-points, bands at 15 k-points): 4 s on 4 vCPUs (Intel Xeon 6975P-C).", "Together these used 4.0 vCPU-hours."]}}